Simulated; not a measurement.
{"formula": "ErOBr", "space_group": "P4/nmm", "property": "refractive index and optical absorption", "method": {"name": "r²SCAN+rVV10 by independent particles, moved to HSE06's gap, without excitons, local fields, phonons or spin–orbit coupling", "program": "our DFT code", "known_error": "We have no test with 4f electrons held in the core, and in our tests on 54 other crystals with direct gaps over 1.2 eV, it missed the refractive index measured below the gap by 3% on average."}, "notes": ["Local fields would lower the index and the absorption most for light polarised perpendicular to its layers. In our tests on four layered semiconductors, that index less the one within the layers was 0.2 to 0.6 too high, so a large birefringence may be half the real one, and a small one many times too small or of the wrong sign. The 4f electrons of Er are held in the core, so every transition from or to them is missing, and the real crystal can absorb light below these onsets.", "The remaining notes are on the crystal's structure and ground state.", "Er is calculated as trivalent, with its 4f electrons held in the core, so their moment and levels are left out. Its PAW file is pslibrary's, regenerated with an added f projector that was set by agreement with VASP.", "The gap in r²SCAN+rVV10 is usually too narrow, but the 4f levels that are left out, above all Pr's and Tb's, can really lie inside a wide gap, and make the real one narrower still."], "values": {"refractive_index_at_long_wavelengths": 1.98, "electronic_permittivity": 3.93, "refractive_index_at_589_nm": 2.02, "refractive_index_at_589_nm_by_polarisation": {"across c": 2.05, "along c": 1.95}, "birefringence_at_long_wavelengths": 0.098, "birefringence_at_589_nm": 0.106, "abbe_number": 39, "onset_of_direct_absorption_at_1_per_μm_eV": 6.01, "onset_above_band_gap_eV": 0.43, "onset_of_direct_absorption_at_10_per_μm_eV": 6.46, "direct_absorption_at_589_nm_per_μm": 0, "efficiency_of_an_ideal_solar_cell_0.5_μm_thick_by_direct_absorption_percent": 0.0}, "structure": {"origin_choice": 2, "cell": {"a": 3.774, "c": 8.254}, "sites": [["Er", "2c", 0.25, 0.25, 0.1348], ["O", "2a", 0.75, 0.25, 0], ["Br", "2c", 0.25, 0.25, 0.668]], "relaxed_in": "r²SCAN+rVV10", "starting_structure": "a calculated one from the Materials Project"}, "ground_state": {"method": "r²SCAN+rVV10", "program": "our DFT code", "energy_above_hull_meV_per_atom": 0, "magnetic_order_without_4f_moments": "none"}, "notes_on_the_results": {"notes": ["Every transition is moved up by 0.73 eV, which makes the least direct gap 5.58 eV, as in HSE06. That is also its band gap.", "The transition across r²SCAN+rVV10's least direct gap, at Γ, is forbidden or nearly so: its Kane energy 2|p|²/m is under 0.01 eV. The first transition at that point whose mean Kane energy is 1 eV or more lies 0.35 eV higher.", "Direct absorption that is under 1 per μm, but can still matter in a thick piece, begins at the least direct gap of 5.58 eV.", "Some polarisation reaches 1 per μm at 5.94 eV, and at 6.02 eV all of them do, a spread of 0.08 eV. By axis, it is first reached at 6.02 eV across c and 5.94 eV along c.", "Up to 13 eV, the mean ε₂, smoothed by 0.1 eV, has peaks of 7.0 at 7.5 eV, 7.6 at 8.8 eV and 7.8 at 9.5 eV.", "The onsets share the error of HSE06's gap. In our tests on crystals other than halides to which it gave 4 to 6 eV, HSE06 missed 14 measured band gaps by 0.4 eV on average, nearly always too narrow, and 28 edges of absorption by as much, either way."]}, "run_times": {"this_property": ["Our DFT code, HSE06 single point with band energies (6 atoms, 75 k-points, bands at 2 k-points): 19 s on 16 vCPUs (Intel Xeon).", "Our DFT code, r²SCAN+rVV10 single point with independent-particle optics (6 atoms, 144 k-points, 58 bands, k·p interpolation between the k-points): 34 s on 4 vCPUs (Intel Xeon).", "Our DFT code, r²SCAN+rVV10 single point with independent-particle optics (6 atoms, 144 k-points, 1 k-point for the optics, 25 empty bands): 13 s on 4 vCPUs (Intel Xeon).", "Together these used 8.2 vCPU-minutes."]}}